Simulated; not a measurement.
{"formula": "Fe3Ni", "space_group": "Immm", "property": "Bader charges", "method": {"name": "r²SCAN, with Bader's analysis of the density", "program": "our DFT code", "known_error": "In our tests on over 100 crystals, our DFT code's and VASP's mean charges of an element differed by 0.01 e in the median, and by about 0.3 e at most, in perchlorates, where our DFT code's match a calculation with all the electrons."}, "notes": ["Sites are numbered by element in the order of the structure's list, and are given only where an element's atoms differ by 0.05 e or more.", "A Bader charge is not an oxidation state: in a salt it's usually smaller, and in an alloy it also counts how the atoms share the space.", "Our own script averages the atoms' charges, and gives any maximum of the density on a bond between two like atoms of a non-metal or metalloid to those atoms.", "Electrons between the atoms, as in an electride, count as an atom's unless the density has a maximum there.", "The remaining notes are on the crystal's structure and ground state.", "r²SCAN puts the magnetic metals Cr, Fe and Co too low in energy beside many of their compounds, so one that has been made can seem unstable, most of all where that element is among its competing phases.", "r²SCAN can give a metal moments that are too large, or that the real one lacks, and can choose the wrong order."], "caution": "The crystal's structure or ground state is in some doubt; see the notes after the results.", "values": {"mean_charges_e": {"Fe": 0.14, "Ni": -0.41}, "charges_of_unlike_sites_e": {"Fe1": 0.19, "Fe2": 0.11}, "mean_basin_volumes_Å3": {"Fe": 11.3, "Ni": 12.3}}, "structure": {"cell": {"a": 2.894, "b": 3.997, "c": 8.012}, "sites": [["Fe", "2a", 0, 0, 0], ["Fe", "4j", 0.5, 0, 0.2491], ["Ni", "2c", 0.5, 0.5, 0]], "relaxed_in": "r²SCAN", "starting_structure": "a calculated one from the Alexandria database"}, "ground_state": {"method": "r²SCAN", "program": "our DFT code", "energy_above_hull_meV_per_atom": 30, "magnetic_order": "ferromagnetic"}, "notes_on_the_results": {"notes": ["The remaining notes are on the crystal's structure and ground state.", "The crystal's relaxation moved far from the starting structure.", "The crystal's relaxation began in space group C2/m with 4 atoms in the primitive cell, and ended within 0.03 Å of the higher symmetry of space group Immm."]}, "run_times": {"this_property": ["Our DFT code, r²SCAN single point with Bader charges (4 atoms, 5,184 k-points, spin-polarised): 50 s on 16 vCPUs (Intel Xeon)."]}}